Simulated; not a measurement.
{"formula": "Mg2Sn", "space_group": "Fm-3m", "property": "the electronic permittivity and Born charges in a chosen functional, on the same structure", "method": {"name": "the electrons' response, starting from the crystal as relaxed in r²SCAN", "program": "our DFT code", "settings": {"functional": "pbesol"}, "in_general": "Perturbation theory in the chosen functional, with no U, gives the electrons' response to a uniform field, with local fields and exchange and correlation. The structure and magnetic order stay the ground state's, so a difference between functionals is the electrons' alone. Against about 20 crystals' measurements, the mean permittivity in PBEsol was typically 10% high, in r²SCAN 4% high and in HSE06 2% off, more at narrow gaps. Our DFT code, or in a repeat VASP, gives the permittivity and the Born charges, and our own scripts impose the crystal's symmetry and the charges' sum rule, and take square roots for the indices."}, "structure": {"cell": {"a": 6.761}, "sites": [["Mg", "8c", 0.25, 0.25, 0.25], ["Sn", "4a", 0, 0, 0]], "relaxed_in": "r²SCAN", "starting_structure": "a measured one from the Crystallography Open Database"}, "values": {"electronic_permittivity_in_PBEsol": null, "refractive_index_in_PBEsol": null, "birefringence_in_PBEsol": null}, "notes_on_the_results": {"notes": ["Electronic permittivity: no result. In PBEsol the crystal has no gap, or almost none, and so no permittivity."]}, "run_times": {"this_calculation": ["Our DFT code, PBEsol single point (3 atoms, 6×6×6 k-mesh): 1 s on 4 vCPUs (AMD EPYC)."]}}